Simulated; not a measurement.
{"formula": "NdNiGa4", "space_group": "Cmcm", "property": "electric field gradients and quadrupole couplings", "method": {"name": "r²SCAN", "program": "our DFT code", "known_error": "In our tests on 74 crystals, 83 quadrupole couplings of various elements lay typically 10% from the measured ones, and within 25% four times in five, though small ones can be far off."}, "notes": ["The gradients are for atoms at rest. Vzz is the tensor's principal value of largest size. A coupling is the size of eQVzz/h, for the isotope's tabulated quadrupole moment Q (Stone, IAEA, INDC(NDS)-0833, 2021). A site's number counts its element's sites in the structure's order.", "The gradient at Ni is less sure than the known error says. In our repeats of gradients over 0.3 × 10²¹ V/m² that passed our other checks, our DFT code's and VASP's sizes differed by over a quarter at 17 of 48 sites of Ni and 12 of 44 of Ir, against 4% of all others.", "In our tests on five metals of lanthanides with 4f in the core, each relaxed in both codes, our DFT code's and VASP's gradients at atoms other than the lanthanide and Pt differed by up to a quarter, and small ones and their asymmetries by more.", "Any hyperfine field from the 4f moments of Nd is left out.", "The remaining notes are on the crystal's structure and ground state.", "Nd is calculated as trivalent, with its 4f electrons held in the core, so their moment and levels are left out. Its PAW file is pslibrary's, regenerated with an added f projector that was set by agreement with VASP."], "caution": "Some of these results are doubtful; see the notes after them.", "values": {"sites": {"Nd": {"Vzz_1e21_V_per_m2": null}, "Ni": {"Vzz_1e21_V_per_m2": -1.6, "asymmetry": 0.13, "isotope": "61Ni", "quadrupole_coupling_size_MHz": 6.25, "highest_NQR_line_MHz": 3.13}, "Ga1": {"Vzz_1e21_V_per_m2": 5.1, "asymmetry": 0.82, "Vzz_axis": "at 46° to its shortest bond (to Ga)", "isotope": "69Ga", "quadrupole_coupling_size_MHz": 21.1, "highest_NQR_line_MHz": 11.7}, "Ga2": {"Vzz_1e21_V_per_m2": -10.3, "asymmetry": 0.38, "Vzz_axis": "along b (towards a neighbouring Ni)", "isotope": "69Ga", "quadrupole_coupling_size_MHz": 42.5, "highest_NQR_line_MHz": 21.7}, "Ga3": {"Vzz_1e21_V_per_m2": 6.99, "asymmetry": 0.69, "Vzz_axis": "at 51° to its shortest bond (to Ni)", "isotope": "69Ga", "quadrupole_coupling_size_MHz": 28.9, "highest_NQR_line_MHz": 15.6}}}, "structure": {"cell": {"a": 4.128, "b": 15.602, "c": 6.547}, "sites": [["Nd", "4c", 0, 0.3857, 0.25], ["Ni", "4c", 0, 0.7236, 0.25], ["Ga", "4a", 0, 0, 0], ["Ga", "4c", 0, 0.5756, 0.25], ["Ga", "8f", 0, 0.1901, 0.0534]], "relaxed_in": "r²SCAN", "starting_structure": "a calculated one from the Materials Project"}, "ground_state": {"method": "r²SCAN", "program": "our DFT code", "energy_above_hull_meV_per_atom": 30, "magnetic_order_without_4f_moments": "none"}, "notes_on_the_results": {"notes": ["In 10²¹ V/m², Vzz comes out as +7.0 (asymmetry 0.36) at Nd. That isn't given as a value, since the 4f electrons are frozen as a round shell, which leaves out their own gradient.", "By Löwdin's projections, Ga1's p orbital along the axis of Vzz holds 0.59 electrons, and the two across it 0.71 each on average; Ga2's p orbital along the axis of Vzz holds 0.79 electrons, and the two across it 0.62 each on average; Ga3's p orbital along the axis of Vzz holds 0.66 electrons, and the two across it 0.80 each on average. These counts move charge from anions to cations, so they compare only between sites with like neighbours, and to about 0.03 electron. In our tests an imbalance of under 0.2 electron followed the gradient poorly.", "At Ni, a coarser mesh of k-points may change the gradient by up to a quarter, or by 0.04 × 10²¹ V/m² where it is small.", "Where the asymmetry is near 1, Vzz's sign and axis say little."]}, "run_times": {"this_property": ["Our DFT code, r²SCAN single point with electric field gradients, 2 runs (12 atoms): 15 s (480 k-points) and 25 s (960 k-points) on 16 vCPUs (AMD EPYC).", "Our DFT code, r²SCAN single point (12 atoms, 480 k-points): 19 s on 16 vCPUs (AMD EPYC).", "Together these used 16 vCPU-minutes."]}}